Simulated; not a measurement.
{"formula": "Li3AlF6", "space_group": "Pna2_1", "property": "point defect", "of": {"defect": "O on F's site", "site": ["F", "4a", 0.0127, 0.4101, 0.6645]}, "method": {"name": "r²SCAN supercell at one k-point, searched from several starting structures in PBEsol, relaxed in VASP, given its energies by single points in our DFT code, corrected for its size, and set against HSE06's band edges", "program": "VASP 6.6.1 for the supercells' structures, with our DFT code for their energies, our DFT code for the band edges and the permittivity, and pydefect 0.10.1 for the correction", "known_error": "Twenty-four acceptors' levels were 0.26 eV from measured ones on average, and mostly too deep; formation energies were 0.5 eV off for Schottky and Frenkel pairs, nearly all in halides, and a like calculation of neutral oxygen vacancies was 0.8 eV off. All those tests but the oxygen vacancies' had VASP's energies for the supercells, and not our DFT code's. The cells weren't relaxed again in our DFT code, which would usually change the energies only slightly. A capture's relaxation and emission peak are more sensitive to that."}, "notes": ["The remaining notes are on the crystal's structure and ground state.", "The gap of a halide in r²SCAN is typically 25 to 35% too narrow, by our tests."], "caution": "Some of these results are doubtful; see the notes after them.", "values": {"host_band_gap_eV": 10.7, "stable_charges": [1, 0, -1], "transition_levels": [{"charges": "+1/0", "above_valence_band_eV": 2.03, "below_conduction_band_eV": 8.66}, {"charges": "0/-1", "above_valence_band_eV": 4.46, "below_conduction_band_eV": 6.24}], "formation_energy_with_fermi_level_at_valence_band_top_eV": {"+1": null, "0": 2.14, "-1": 6.6}, "formation_energy_with_fermi_level_in_mid_gap_eV": 1.25, "growth_for_these_energies": {"favours_the_defect": "most", "chemical_potentials_from_elements_at_0_K_eV": {"O": -1.1, "F": -3.03}, "in_equilibrium_with": ["O₂ gas at 1000 K and 1 bar", "solid LiF from the Materials Project", "solid LiAl₅O₈ from the Materials Project"]}, "unpaired_electrons": {"+1": null, "0": 1, "-1": 0}, "capture_of_a_carrier": {"charge_before": 0, "captures": "electron", "zero_phonon_line_eV": 6.24, "relaxation_energy_eV": null, "mean_phonon_energy_meV": null, "huang_rhys_factor": null, "classical_barrier_to_nonradiative_capture_eV": null, "emission_peak_if_radiative_eV": null, "emission_width_at_300_K_eV": null}}, "structure": {"cell": {"a": 9.433, "b": 8.188, "c": 4.853}, "sites": [["Li", "4a", 0.1041, 0.0474, 0], ["Li", "4a", 0.1253, 0.6452, 0.4892], ["Li", "4a", 0.1464, 0.4517, 0.994], ["Al", "4a", 0.1285, 0.2597, 0.496], ["F", "4a", 0.0127, 0.4101, 0.6645], ["F", "4a", 0.0241, 0.257, 0.1847], ["F", "4a", 0.0279, 0.0971, 0.6445], ["F", "4a", 0.2255, 0.4334, 0.356], ["F", "4a", 0.237, 0.2659, 0.8009], ["F", "4a", 0.2458, 0.1173, 0.3221]], "relaxed_in": "r²SCAN", "starting_structure": "a calculated one from the Materials Project"}, "ground_state": {"method": "r²SCAN", "program": "our DFT code", "energy_above_hull_meV_per_atom": 0, "magnetic_order": "none"}, "notes_on_the_results": {"notes": ["Charges from +1 to −1 were calculated, in a supercell of 80 atoms whose images lie 9.5 Å apart. There, at one mean-value k-point, away from Γ, VASP relaxed 13 defect structures with PBEsol, and then, with r²SCAN, the best at each charge that the defect held. A relaxation stops, often at its first step in the second functional, once it is predicted to gain under 4 meV more in the first or 8 meV in the second, and that gain is counted. One that runs out of steps may have up to 50 meV left. The size correction (after Kumagai and Oba) uses a static permittivity of 6.8 to 7.7 by axis. Of three sites it is on the one that is lowest at a charge of −1, by 0.17 and 0.33 eV in PBEsol. Its other charges were started only there, and on another site its levels may differ. Of the six sites that F has, only three were calculated.", "Aligned by the mean electrostatic potential, HSE06's valence-band top lies 1.13 eV below r²SCAN's, and its conduction-band bottom 0.28 eV above r²SCAN's, whose gap is 9.29 eV with the supercell's settings. Unless it is said below, a deep level stays put while those edges move, so its depth changes by that edge's shift.", "The formation energies and levels are from single points in our DFT code with r²SCAN, at the same k-point, on the structures that VASP relaxed: the perfect cell's and the defect's at charges of +1, 0 and −1. The elements' energies are our DFT code's too, as the chemical potentials are. The structures, the spins, the orbitals that decide which states count and the relaxation that follows a capture are VASP's. So are r²SCAN's own gap and band edges above, and the energy by which the perfect crystal traps a carrier, which therefore compares only roughly with the energies here.", "At a charge of −1, it has 1 Al at 1.76 Å and 4 Li at 1.88 to 1.97 Å, where F had 1 Al at 1.84 Å and 3 Li at 2.05 to 2.09 Å. At a charge of 0, with one unpaired electron and 89% of the atoms' spin on one O, it has 1 Al at 1.85 Å and 3 Li at 2.02 to 2.12 Å, where F had 1 Al at 1.84 Å and 3 Li at 2.05 to 2.09 Å. At a charge of +1, with two unpaired electrons and 81% of the atoms' spin on one O, it has 1 Al at 1.99 Å, 1 F at 2.23 Å and 2 Li at 2.24 to 2.35 Å, where F had 1 Al at 1.84 Å and 3 Li at 2.05 to 2.09 Å (of which 1 Li is now 2.55 Å away), and lies 0.4 Å off the site.", "At a charge of 0 the defect can capture an electron from the conduction-band bottom, which frees 6.24 eV. The energy that the atoms then give to phonons is too sensitive to the small forces that were left on the initial structure, so it isn't given, and nor is what follows from it. Any error in HSE06's gap passes into these energies. The electron is taken from its band's edge, though by this method it first traps itself in this crystal, by 0.70 eV, which would lower the zero-phonon line by as much.", "F₂ and O₂ are taken as no richer than at 1000 K and 1 bar, and all else is at 0 K. With the Fermi level less than 4.10 eV below the conduction-band bottom its energy is below zero, so it would form until it had pushed the Fermi level back.", "By this method, the last hole at a charge of +1 is bound hardly more deeply, if at all, than one that traps itself in the perfect crystal, which gains 2.03 eV with its self-interaction avoided. So it may belong or pass to the host, and that charge may not be stable. Each charge's spin was chosen at a k-point that splits degenerate levels, and in PBEsol unless another came close there, so a higher one may be the true one. Only the nearest neighbours are listed, so longer bonds may be left out. HSE06 often makes so wide a gap too narrow, by a few tenths of an eV or, in the widest, by over 2 eV, so levels may lie further from one edge or both than is given, and one just inside the true gap may be missed. The edges' error also passes into the formation energies of charged states, and of those with a shallow or localised carrier.", "Another form of this crystal is 2 meV per atom lower, so this one may be unstable to a distortion that this supercell can't hold.", "With two or more holes, this defect may have a lower structure than the search found, since the atoms around it can then bond or move in more ways than were tried. So the values that this is likeliest to change aren't given, and the others are for the structures that were found."]}, "run_times": {"this_property": ["Our DFT code, r²SCAN single point (40 atoms, 45 k-points): 24 s on 4 vCPUs (Intel Xeon).", "Our DFT code, HSE06 single point (40 atoms, 16 k-points): 1.8 min on 16 vCPUs (AMD EPYC).", "Our DFT code, r²SCAN single point with band energies (40 atoms, 54 k-points, bands at 4 k-points): 10 s on 16 vCPUs (AMD EPYC).", "Our DFT code, r²SCAN DFPT Γ-point phonons, permittivity and Born charges with their ground state (40 atoms, 45 k-points, further k-points of its own for the field's response): 2.6 min on 16 vCPUs (AMD EPYC).", "pydefect, finite-size charge corrections, 14 runs: 2 to 4 s each on 4 vCPUs, summing to 31 s.", "Our DFT code, r²SCAN single point, 4 runs (80 atoms, 1 k-point): from 14 s (charged cell) to 63 s (spin-polarised) on 4 vCPUs (Intel Xeon), summing to 2.5 min.", "Its runs, timed or not, include those on the perfect crystal, and any on an element, but not those behind its hull of competing phases."]}}